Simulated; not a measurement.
{"formula": "Ca2YPt", "space_group": "P4mm", "property": "plasma frequency and Fermi velocity", "method": {"name": "r²SCAN", "program": "The DFT code and BoltzTraP2 26.3.1", "known_error": "In our tests on 28 metals, its plasma frequencies missed the measured ones by 13% in the median and were mostly too high, most of all in the magnets Fe and FeSn, at 1.7 and 2.6 times the measured."}, "notes": ["BoltzTraP2 interpolated the bands from 165 irreducible k-points. The sums over the Fermi surface are at 300 K, without spin–orbit coupling. The plasma frequency is Drude's, unscreened. All electrons are taken to have one mean free path λ, which isn't calculated. Correlations that make electrons heavier are left out."], "structure": {"cell": {"a": 3.583, "c": 9.491}, "sites": [["Ca", "1a", 0, 0, 0], ["Ca", "1b", 0.5, 0.5, 0.3381], ["Y", "1a", 0, 0, 0.6554], ["Pt", "1b", 0.5, 0.5, 0.8054]], "relaxed_in": "r²SCAN", "starting_structure": "a calculated one from the Alexandria database"}, "values": {"plasma_frequency_eV": 3.6, "rms_fermi_velocity_1e5_m_per_s": 5.02, "resistivity_times_mean_free_path_1e-16_ohm_m2": 20.6, "lowest_plasma_frequency_eV": 3.48, "highest_plasma_frequency_eV": 3.83, "resistivity_times_mean_free_path_along_best_axis_1e-16_ohm_m2": 20.5, "resistivity_times_mean_free_path_along_worst_axis_1e-16_ohm_m2": 20.7}, "ground_state": {"method": "r²SCAN", "program": "dft", "energy_above_hull_meV_per_atom": 97, "magnetic_order": "none"}, "notes_on_the_results": {"notes": ["The plasma frequency is 3.48 eV in the ab plane and 3.83 along c, with a root mean square of 3.60. On their own k-mesh, these sums have 0.60 states per eV and atom at the Fermi level.", "The resistivity times λ is 20.7 × 10⁻¹⁶ Ω m² in the ab plane and 20.5 along c, with a harmonic mean of 20.6."]}, "run_times": {"this_property": ["r²SCAN single point with band energies, 3 runs (4 atoms, 384 k-points): from 13 s (bands at 72 k-points) to 22 s (bands at 320 k-points) on 4 vCPUs (Intel Xeon), summing to 49 s.", "BoltzTraP2, band interpolation and Boltzmann transport, 2 runs (4 atoms, 4 bands): 4 s (72 irreducible k-points) and 4 s (165 irreducible k-points) on 4 vCPUs (AMD EPYC).", "Together these used 3.8 vCPU-minutes."]}}